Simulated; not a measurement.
{"formula": "Ta5Nb4In2", "space_group": "C2/m", "property": "electric field gradients and quadrupole couplings", "method": {"name": "r²SCAN", "program": "dft", "known_error": "In our tests on 74 crystals, 83 quadrupole couplings of various elements lay typically 10% from the measured ones, and within 25% four times in five, though small ones can be far off."}, "notes": ["The gradients are for atoms at rest. Vzz is the tensor's principal value of largest size. A coupling is the size of eQVzz/h, for the isotope's tabulated quadrupole moment Q (Stone, IAEA, INDC(NDS)-0833, 2021). A site's number counts its element's sites in the structure's order.", "Spin–orbit coupling is left out, which can move the gradients at and beside Ta and In. In our tests it moved some heavy elements' by next to nothing, and Bi's in Bi₂Se₃ by over half."], "caution": "Some of these results are doubtful; see the notes after them.", "values": {"sites": {"Ta1": {"Vzz_1e21_V_per_m2": 12.2, "asymmetry": 0.97, "isotope": "181Ta", "quadrupole_coupling_size_MHz": 938, "highest_NQR_line_MHz": 181}, "Ta2": {"Vzz_1e21_V_per_m2": -14.1, "asymmetry": 0.98, "isotope": "181Ta", "quadrupole_coupling_size_MHz": 1081, "highest_NQR_line_MHz": 208}, "Ta3": {"Vzz_1e21_V_per_m2": 15.1, "asymmetry": 0.09, "isotope": "181Ta", "quadrupole_coupling_size_MHz": 1156, "highest_NQR_line_MHz": 247}, "Nb1": {"Vzz_1e21_V_per_m2": -4.8, "asymmetry": 0.13, "isotope": "93Nb", "quadrupole_coupling_size_MHz": 37.2, "highest_NQR_line_MHz": 6.19}, "Nb2": {"Vzz_1e21_V_per_m2": 4.79, "asymmetry": 0.07, "isotope": "93Nb", "quadrupole_coupling_size_MHz": 37.1, "highest_NQR_line_MHz": 6.18}, "In": {"Vzz_1e21_V_per_m2": 3.88, "asymmetry": 0.67, "Vzz_axis": "along b", "isotope": "115In", "quadrupole_coupling_size_MHz": 72.4, "highest_NQR_line_MHz": 11.6}}}, "structure": {"cell": {"a": 10.315, "b": 3.486, "c": 11.876, "beta": 106.51}, "sites": [["Ta", "2a", 0, 0, 0], ["Ta", "4i", 0.194, 0, 0.2761], ["Ta", "4i", 0.3609, 0, 0.5472], ["Nb", "4i", 0.0868, 0, 0.6296], ["Nb", "4i", 0.2831, 0, 0.9145], ["In", "4i", 0.4548, 0, 0.184]], "relaxed_in": "r²SCAN", "starting_structure": "a calculated one from the Alexandria database"}, "ground_state": {"method": "r²SCAN", "program": "dft", "energy_above_hull_meV_per_atom": 79, "magnetic_order": "none"}, "notes_on_the_results": {"notes": ["By Löwdin's projections, In's p orbital along the axis of Vzz holds 0.80 electrons, and the two across it 0.90 each on average. These counts move charge from anions to cations, so they compare only between sites with like neighbours, and to about 0.03 electron. In our tests an imbalance of under 0.2 electron followed the gradient poorly.", "At Ta1, Ta2, Ta3, Nb1 and Nb2, a coarser mesh of k-points may change the gradient by up to a quarter, or by 0.04 × 10²¹ V/m² where it is small.", "Where the asymmetry is near 1, Vzz's sign and axis say little."]}, "run_times": {"this_property": ["r²SCAN single point with electric field gradients, 2 runs (11 atoms): 14 s (1,080 k-points) and 20 s (480 k-points) on 16 vCPUs.", "r²SCAN single point (11 atoms, 480 k-points): 27 s on 16 vCPUs (Intel Xeon).", "Together these used 16 vCPU-minutes."]}}